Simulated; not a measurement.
{"formula": "TlPbI3", "space_group": "Cmcm", "property": "relaxed structure and ground state", "method": {"name": "PBE", "program": "dft", "in_general": "The crystal is relaxed with density functional theory in a plane-wave PAW code, using PBE, a GGA functional, with spin. DFT starts from a learned potential's guess (PET-MAD or PET-OMat) where that lies near the starting structure, and from the starting structure too where the guess goes far. A few collinear magnetic orders are tried wherever a moment survives, and the relaxation keeps the starting symmetry unless such an order lowers it. All this is at 0 K, for perfectly ordered crystals, without zero-point energy, spin–orbit coupling, a Hubbard U or long-range dispersion forces.", "caveats": ["Spin–orbit coupling, which is left out, may narrow this gap. In our tests on 186 insulators with lead, pooled over methods from PBE and r²SCAN to hybrids and G₀W₀, it took 0.3 eV off the gap in the median, and up to 1.4."]}, "structure": {"cell": {"a": 4.694, "b": 15.493, "c": 11.991}, "sites": [["Tl", "4c", 0, 0.2511, 0.25], ["Pb", "4a", 0, 0, 0], ["I", "4c", 0, 0.918, 0.25], ["I", "8f", 0, 0.36, 0.5578]], "relaxed_in": "PBE", "starting_structure": "a measured one from the Crystallography Open Database", "before_relaxation": {"space_group": "Cmcm", "cell": {"a": 4.625, "b": 14.885, "c": 11.857}, "sites": [["Tl", "4c", 0, 0.2489, 0.25], ["Pb", "4a", 0, 0, 0], ["I", "4c", 0, 0.9224, 0.25], ["I", "8f", 0, 0.3564, 0.5565]]}}, "values": {"volume_Å3_per_atom": 43.6, "density_g_per_cm3": 6.03, "formation_energy_eV_per_atom": -0.665, "band_gap_eV": 2.17, "least_direct_gap_eV": 2.17, "magnetic_order": "none"}, "measured": ["Measured at an unlisted temperature: a = 4.625 Å, b = 14.885 Å and c = 11.857 Å (Zeitschrift für Naturforschung B 32, 975, 1977; COD 7221381). The relaxed volume is 6.8% larger. In the measured cell, the relaxed fractional coordinates put every atom within 0.07 Å of its measured place."], "notes_on_the_results": {"notes": ["Relaxed TlPbI₃: space group Cmcm, 10 atoms in the primitive cell, 43.60 Å³ per atom, 6.03 g/cm³", "Neighbours: Tl has 8 I (2 at 3.49, 4 at 3.71 and 2 at 4.06 Å). Pb has 6 I (2 at 3.26 and 4 at 3.27 Å) [PbI₆ octahedron, angles 86 to 94°]. I1 has 2 Pb at 3.26 Å and 2 Tl at 3.49 Å. I2 has 2 Pb at 3.27 Å (92° apart) and 3 Tl (2 at 3.71 and 1 at 4.06 Å).", "Formation energy: −0.665 eV per atom, from hcp Tl (space group P6_3/mmc), fcc Pb (space group Fm-3m) and solid I₂ (space group Cmce).", "Magnetism: no moments survive from a start with parallel spins.", "Band gap (PBE): 2.17 eV, direct, at the zone-boundary point k = (0, 1, 0). Spin–orbit coupling, which is left out, may narrow this gap. In our tests on 186 insulators with lead, pooled over methods from PBE and r²SCAN to hybrids and G₀W₀, it took 0.3 eV off the gap in the median, and up to 1.4. Here k is in the reciprocal axes of the conventional cell."]}, "run_times": {"this_calculation": ["PBE single point (10 atoms, 24 k-points, spin-polarised): 14 s on 4 vCPUs (AMD EPYC).", "PBE relaxation (10 atoms, 24 k-points, 6 steps): 43 s on 4 vCPUs (AMD EPYC).", "PBE relaxation (10 atoms, 96 k-points, 2 steps): 8 s on 16 vCPUs (AMD EPYC).", "PBE single point with band energies, 2 runs (10 atoms, 24 k-points): 6 s (bands at 4 k-points) and 16 s (bands at 49 k-points) on 4 vCPUs (AMD EPYC).", "Together these used 7.4 vCPU-minutes."]}}